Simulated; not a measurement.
{"formula": "Sr3Rh2Ge7", "space_group": "Cmmm", "property": "relaxed structure and formation energy", "method": {"name": "r²SCAN", "program": "dft", "known_error": "On alloys and other crystals with few anions or none in our tests, it missed measured formation enthalpies by 0.05 eV per atom and volumes by 1.5% on average. Its competing phases and elements may have used any of our builds. Put on one zero, their energies agreed within 0.13 meV per atom in nine of ten, but about one magnetic run in fifty ended in another state."}, "notes": ["A learned potential took the relaxation's first steps, and DFT finished it. No distortion of lower symmetry was looked for, except any that an order of spins or orbitals brings, so the crystal may be unstable against one.", "The hull is built from a list of measured and predicted phases of these elements, in the same method. Most of those were relaxed by a learned potential and then loosely by DFT, which in a few left the potential's cell as it was.", "In our tests the cohesive energies of 22 transition metals missed by 0.4 eV per atom on average, and a compound carries its elements' errors in proportion.", "The states at the Fermi level are averaged over about 0.1 eV.", "A label such as Sr1 counts that element's sites, in the structure's order.", "The formation energy is relative to fcc Sr (ferromagnetic in r²SCAN, unlike the real metal; the moments lower that metal by about 8 meV per Sr atom), fcc Rh and diamond Ge.", "Our list of phases has no other structure of this formula, so none was compared."], "structure": {"cell": {"a": 4.341, "b": 26.275, "c": 4.522}, "sites": [["Sr", "2a", 0, 0, 0], ["Sr", "4j", 0, 0.3177, 0.5], ["Rh", "4i", 0, 0.1276, 0], ["Ge", "2c", 0.5, 0, 0.5], ["Ge", "4i", 0, 0.2213, 0], ["Ge", "4i", 0, 0.4148, 0], ["Ge", "4j", 0, 0.0855, 0.5]], "relaxed_in": "r²SCAN", "before_relaxation": {"source": "a calculated one from the Alexandria database", "space_group": "Cmmm", "cell": {"a": 4.395, "b": 26.49, "c": 4.514}, "sites": [["Sr", "2a", 0, 0, 0], ["Sr", "4j", 0, 0.3181, 0.5], ["Rh", "4i", 0, 0.1281, 0], ["Ge", "2c", 0.5, 0, 0.5], ["Ge", "4i", 0, 0.2215, 0], ["Ge", "4i", 0, 0.4149, 0], ["Ge", "4j", 0, 0.0851, 0.5]]}}, "values": {"formation_energy_eV_per_atom": -0.511, "energy_above_hull_meV_per_atom": 132, "cohesive_energy_eV_per_atom": 4.13, "band_gap_eV": 0.0, "states_at_fermi_level_per_eV_per_atom": 0.46, "unenhanced_sommerfeld_coefficient_mJ_per_K2_per_mol_of_atoms": 1.07, "density_g_per_cm3": 6.29, "volume_Å3_per_atom": 21.49, "magnetic_order": "none", "dimensions_of_bonding": 3, "is_polar": false, "nearest_neighbours_Å": {"Rh–Ge": 2.44, "Ge–Ge": 2.64, "Sr–Ge": 3.12}, "neighbours": {"Sr1": "12 Ge (4 at 3.12, 4 at 3.13 and 4 at 3.19 Å) and 2 Rh at 3.35 Å", "Sr2": "10 Ge at 3.30 to 3.41 Å and 4 Rh at 3.45 Å", "Rh": "5 Ge (2 at 2.44, 1 at 2.46 and 2 at 2.52 Å) and 5 Sr (1 at 3.35 and 4 at 3.45 Å)", "Ge1": "8 Ge (4 at 3.12 and 4 at 3.18 Å) and 4 Sr at 3.13 Å", "Ge2": "1 Rh at 2.46 Å, 2 Ge at 2.64 Å and 6 Sr (4 at 3.30 and 2 at 3.39 Å)", "Ge3 and Ge4": "2 Rh at 2.44 to 2.52 Å (126 to 128° apart), 4 Sr at 3.12 to 3.41 Å and 6 Ge at 3.12 to 3.18 Å"}, "lowest_mixture_of_other_formulas": [{"formula": "SrRhGe3", "space_group": "I4mm", "share_of_atoms": 0.417, "formation_energy_eV_per_atom": -0.603, "structure_is_by_analogy": true}, {"formula": "SrGe2", "space_group": "P-3m1", "share_of_atoms": 0.375, "formation_energy_eV_per_atom": -0.572, "structure_is_from": "the Materials Project"}, {"formula": "SrRh2Ge2", "space_group": "I4/mmm", "share_of_atoms": 0.208, "formation_energy_eV_per_atom": -0.85, "structure_is_from": "the Materials Project"}], "energy_above_that_mixture_meV_per_atom": 132}, "notes_on_the_results": {"notes": ["No lower state came from starting with parallel or opposed spins."]}, "run_times": {"relaxation_and_ground_state": ["The learned potential PET-MAD, first guess at the structure, which DFT may not use (12 atoms): 8 s on 4 vCPUs (AMD EPYC).", "r²SCAN single point, 7 runs (12 atoms): from 22 s (120 k-points, light settings) to 80 s (120 k-points, spin-polarised, light settings) on 4 vCPUs (Intel Xeon), summing to 5.5 min.", "r²SCAN single point, 6 runs: from 9 s (12 atoms, 432 k-points) to 32 s (24 atoms, 80 k-points, spin-polarised, light settings) on 16 vCPUs, summing to 1.9 min.", "r²SCAN relaxation, 2 runs (12 atoms): 20 s (432 k-points, 4 steps) and 22 s (243 k-points, 5 steps) on 16 vCPUs (Intel Xeon).", "r²SCAN single point with band energies (12 atoms, 243 k-points, bands at 182 k-points): 35 s on 16 vCPUs (Intel Xeon).", "Together these used 73 vCPU-minutes."]}}